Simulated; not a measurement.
{"title": "A matched pair for the selective deposition of Mo: MoCl₅, with BuPO₃H₂ as the inhibitor, on W(110) and on SiO₂", "precursor": "MoCl₅ [molybdenum pentachloride]", "inhibitor": "BuPO₃H₂ [butylphosphonic acid]", "co-reactant": "H₂ [hydrogen]", "series": ["Selective deposition: MoCl₅ [molybdenum pentachloride], after BuPO₃H₂ [butylphosphonic acid], on two surfaces. The first is each member in turn, and the second is amorphous SiO₂ with 4.1 OH per nm²", "Selective deposition: each precursor, after BuPO₃H₂ [butylphosphonic acid], on two surfaces. The first is bare W(110), and the second is amorphous SiO₂ with 4.1 OH per nm²", "Selective deposition: MoCl₅ [molybdenum pentachloride], after each inhibitor, on two surfaces. The first is bare W(110), and the second is amorphous SiO₂ with 4.1 OH per nm²"], "method": "Plane-wave PAW DFT, on periodic slabs. Learned potentials quenched any glass and proposed the poses and paths, and r²SCAN+rVV10 refined the lowest, so it gives the structures, bond lengths and charges. The other functionals' energies are single points on those structures, with hybrids only where the slab has a gap. A lower pose or path may exist, and only a few sorts of first reaction were searched. On a layer those were up to three sorts at what is left of the surface, and one attack on the inhibitor.", "known_errors": "Such calculations failed our test of whether they predict a measured selectivity. A kinetic rule, which we fixed beforehand, turned their energies into a call of growth on one surface, on the other, or with no selectivity. It was right for 22 of 50 published cases (44%), where always saying “no selectivity” is right for 25. Of the 25 selective cases it got 6 and had 3 backwards, and it called 9 of the other 25 selective. Where all the functionals agreed it was right for 19 of 38. On 24 further cases it got 11, as does that same guess. This tests the slabs, the energies and that rule together, and says nothing of any one energy's accuracy. The simpler comparisons of rates that are given here weren't tested themselves, and neither they nor the methods' agreement should be read as a forecast of whether or where a film grows. Each surface is one small, ideal patch, which is taken to stay as it is. A rate is that of the most reactive site that was found, however scarce, so a face with few such sites can seem as reactive as one with many. Steps, grain boundaries, dirt, later reactions, the precursor's decomposition in the gas and the growth of nuclei are left out, so a ratio of first steps' rates isn't a film's selectivity. This method's transition states missed our check against measurements: r²SCAN+rVV10 put 18 of 19, mostly of small molecules on silicon and metals, lower against the gas than experiments do, and was off by 0.38 eV on average (76% of their mean size, or 3.7 decades in a rate at 250 °C), and rev-vdW-DF2 by 0.30 eV (59%). A second check judged r²SCAN+rVV10's mean errors by pass marks that we fixed beforehand. Its measurements are mostly of small molecules, and its desorptions mostly of weakly bound ones, near 200 K. The 55 free-energy barriers to desorption from metals were 22% off, mostly too high, which passes, but is no better than guessing one value for all (rev-vdW-DF2 was 30% off, mostly too low, and misses). Without Au and Ag r²SCAN+rVV10's error is 32%, which would miss. The 31 on bare oxides and graphite were 18% off, which passes (rev-vdW-DF2 was 29% off, and misses). The 20 prefactors of desorption were 1.5 decades off, mostly too high, which only just passes, but is no better than guessing one value for all. The 16 free-energy barriers to a first reaction on metals were 26% off, mostly too low, which misses (rev-vdW-DF2 was 26% off, mostly too low, and misses). The 14 free-energy barriers to a layer's decomposition on metals were 51% off, mostly too high, which misses, and is no better than guessing one value for all (rev-vdW-DF2 was 50% off, and misses). The worst was four times too high, in a perfect layer that left its fragments no free site, and 3 more layers gave no value. The 10 chances that a precursor reacts at a collision were 4.2 decades off, too high in 8, which misses, and is no better than guessing one value for all (rev-vdW-DF2 was 4.0 decades off, too high in 8, and misses). About half of those references are our estimates from the dose that saturates a face, whereas the calculation is for its best site. The 12 chances that H₂ or CH₄ reacts at a collision with a metal were 1.6 decades off, too high in 12, which passes (rev-vdW-DF2 was 1.0 decades off, too high in 10, and passes). The 43 full layers' densities were 27% off, which misses. On metals the outcome was right for 42 of 43 molecules that react on heating, and 18 of 27 that leave whole, which misses. Another 5 of its slowest cases hadn't ended. No rate was checked for a precursor of Mo, Ru or Hf, on a native oxide, or for any precursor on a layer. The SiO₂ slab isn't in its lowest form. The values here count from the slab as it was prepared, unless they say otherwise.", "definitions": "Energies are electronic ones, in eV, with no zero-point term. A binding energy, a top and a reaction energy count from the surface and the molecule apart, and are negative where they lie lower. A reaction's top is its highest saddle, or what stands in for one, and its products may lie higher still. Its barrier is that top above the whole molecule's bound state, as it's given. No barrier was searched between that state and the gas or a path's start, so the desorption barrier is taken as the binding's size. A reaction's values are those of the site where its path was followed, and its product may lie lower at another. A table of the fastest reaction's rates takes each method's own fastest at each temperature. But on a layer each reaction's way in from the gas was followed too, and gives the top where it's the harder step. A layer's loss counts from the intact layer, with any co-reactant apart. It's that of one of the better-held molecules, so a weaker one may go sooner, and the last ones later. A method that has no value for it is given r²SCAN+rVV10's in the fates. Those and the uptakes are a freshly dosed layer's, before any co-reactant. A star marks what is bound to the surface, and ·H a molecule or ligand that has taken up a hydrogen.", "rates": {"about": "Rates are by transition-state theory, from each named method's energies on r²SCAN+rVV10's structures, with a value for each temperature. The spread is the range of the methods' logarithms. rev-vdW-DF2 and optB88-vdW are close kin, so their agreement shows little. Gases are ideal, with their translation, rigid rotation, symmetry number and spin. Calculated vibrations are r²SCAN+rVV10's harmonic ones, of the whole molecule and of the surface's light atoms that it engages. A small imaginary one counts as real, and any under 50 cm⁻¹ is raised to that. Vibrations from the clean face are r²SCAN+rVV10's harmonic ones for the same sort of state without the inhibitor, so they leave out any entropy that crowding takes. Estimated vibrations come from a rule of ours, which turns a gas's rigid motions into soft vibrations and is fitted to calculated ones, so their prefactors are only typical ones. On 919 calculated states, most of them outside that fit, it misses the free energy's thermal part by 12% on average (about 13-fold in a rate at 280 °C), and by far more with bulky ligands, so it's shifted to match a like calculated state where there is one. Every site is taken to cover 0.2 nm², to match the calculated one, to ignore its neighbours and to trap each molecule that strikes it while it's empty. Desorption follows from that by detailed balance. “At once” marks a constant over kT/h, about 10¹³ s⁻¹, where this theory fails and no spread is given. A reaction's rate is how fast an unreacted site is converted for good, if that were its only reaction. A product can fall back until its by-product leaves, or until a further step uses it up, which is assumed to take a second. Only the time that a site spends unreacted is counted, so a rate can exceed that step's. A layer's group that leaves as a molecule counts as lost only once it's in the gas. An H atom that splits off an arriving molecule on a metal is assumed not to return. The rate includes the wait for a molecule, so it can't exceed the collisions, and methods that all reach that limit may still differ on the barrier. Tunnelling, other conformers and a weakly bound molecule's free gliding are left out, so the spread isn't the whole error. These are single steps on an ideal face, and not rates of growth.", "celsius": [250, 400, 550], "pressures_Pa": {"precursor": 10, "inhibitor": 100, "co-reactant": 100}}, "surfaces": {"W(110)": {"is": "bare W(110)", "work_function_eV": {"r²SCAN+rVV10": 4.99}}, "SiO₂": {"is": "amorphous SiO₂ with 4.1 OH per nm²", "note": "This is one patch of 1.5 nm² of one glass, whose sites differ from each other and from other patches'. It has strained small rings, and hollows about 5 Å deep.", "slab's_band_edges_from_the_vacuum_eV": {"r²SCAN+rVV10": {"highest_filled": -8.15, "lowest_empty": -1.93}, "HSE06-D3(BJ)": {"highest_filled": -9.09, "lowest_empty": -1.75}}}}, "precursor_on_the_clean_surfaces": {"W(110)": {"cell": "1.13 nm², 64 atoms before the gas, 3×3 k-points and 510 eV", "doubts": ["Some of these results are doubtful; see the notes after them."], "whole_molecule": {"held_by": "4 bonds between its Mo and the face's W and 6 bonds between its Cl and the face's W", "shortest_distances_Å": {"its Mo to the face's W": 2.74, "its Cl to the face's W": 2.42}, "its_most_stretched_bond": "Mo–Cl, by 18%", "bader_charge_of_the_bound_molecule_e": -1.73, "binding_energy_eV": {"r²SCAN+rVV10": -6.79, "rev-vdW-DF2": -6.19, "optB88-vdW": -6.05, "spread": "0.74 eV (11%)"}, "vibrations": "calculated", "desorption": {"log10_prefactor_per_second_at_400_C": 18.0, "log10_rate_constant_per_second": {"r²SCAN+rVV10": [-46.1, -31.8, -22.7], "rev-vdW-DF2": [-40.3, -27.3, -19.1], "optB88-vdW": [-39.0, -26.3, -18.2], "spread": [7.1, 5.5, 4.5]}}}, "fastest_reaction_by_r²SCAN+rVV10_at_400_C": {"equation": "MoCl₅ → MoCl₄* + Cl*", "doubts": ["Some of these results are doubtful; see the notes after them."], "sort": "scission of its Mo–Cl bond", "lengths_at_its_top_Å": {"Mo–Cl, parting": 2.69}, "bader_charge_of_the_gas's_atoms_at_its_end_e": -1.92, "vibrations": "calculated", "log10_prefactor_per_second_at_400_C": 12.5, "notes_on_the_results": {"doubts": ["By r²SCAN+rVV10 at 400 °C its product mostly falls back, so its rate rests on the assumed further step, and would be higher if that is quicker, as when its parts move apart on the metal or one of them desorbs."]}}, "notes_on_the_results": {"doubts": ["The search for poses also met a reacted state (MoCl₅ → MoCl₃* + Cl* + Cl*) at about -7.4 eV in r²SCAN+rVV10, below the bound molecule and every product on the surface that is given. No path to it is given, so the molecule may be held more firmly than these values and rates suggest."]}}, "SiO₂": {"cell": "1.45 nm², 101 atoms before the gas, 1×1 k-points and 540 eV", "whole_molecule": {"held_by": "1 bond between its Mo and the face's O and 1 hydrogen bond between its Cl and the face's H", "shortest_distances_Å": {"its Mo to the face's O": 2.28, "its Cl to the face's H": 2.11}, "bader_charge_of_the_bound_molecule_e": -0.04, "binding_energy_eV": {"r²SCAN+rVV10": -1.08, "rev-vdW-DF2": -0.9, "optB88-vdW": -1.18, "HSE06-D3(BJ)": -1.15, "spread": "0.28 eV (26%)"}, "vibrations": "calculated", "desorption": {"log10_prefactor_per_second_at_400_C": 17.6, "log10_rate_constant_per_second": {"r²SCAN+rVV10": [8.3, 10.4, 11.7], "rev-vdW-DF2": [10.0, 11.7, 12.8], "optB88-vdW": [7.4, 9.7, 11.1], "HSE06-D3(BJ)": [7.6, 9.9, 11.3], "spread": [2.6, 2.0, 1.7]}}}, "fastest_reaction_by_r²SCAN+rVV10_at_400_C": {"equation": "O–H* + MoCl₅ → O–MoCl₄* + HCl", "doubts": ["Some of these results are doubtful; see the notes after them."], "sort": "exchange of its Cl with the face's O–H", "lengths_at_its_top_Å": {"O–H, parting": 1.83, "H–Cl, forming": 1.31, "Mo–O, forming": 1.96}, "reaction_energy_with_the_by_product_in_the_gas_eV": {"r²SCAN+rVV10": -0.2, "rev-vdW-DF2": -0.15, "optB88-vdW": -0.4, "HSE06-D3(BJ)": -0.35, "spread": "0.25 eV (125%)"}, "the_same_with_the_product_settled_to_a_lower_form_which_the_rates_do_not_use_eV": {"r²SCAN+rVV10": -0.67, "rev-vdW-DF2": -0.5, "optB88-vdW": -0.65, "HSE06-D3(BJ)": -0.72, "spread": "0.22 eV (33%)"}, "desorption_barrier_of_the_by_product_eV": {"r²SCAN+rVV10": 0.34, "rev-vdW-DF2": 0.31, "optB88-vdW": 0.4, "HSE06-D3(BJ)": 0.37, "spread": "0.09 eV (26%)"}, "vibrations": "calculated", "log10_prefactor_per_second_at_400_C": 13.3, "notes_on_the_results": {"doubts": ["Another proposed path, which might be lower, came to nothing in DFT."]}}, "other_reactions": [{"equation": "MoCl₅ → MoCl₄* + Cl*", "no_result": "DFT followed it, but its top, its product or its rate was unsound, so its values are left out. As calculated it wasn't clearly faster than those that are given, though it might be."}]}}, "inhibitor_on_the_clean_surfaces": {"W(110)": {"cell": "1.13 nm², 64 atoms before the gas, 3×3 k-points and 540 eV", "whole_molecule": {"held_by": "1 bond between its O and the face's W", "shortest_distances_Å": {"its O to the face's W": 2.05}, "its_most_stretched_bond": "O–H, by 4%", "bader_charge_of_the_bound_molecule_e": -0.1, "binding_energy_eV": {"r²SCAN+rVV10": -2.02, "rev-vdW-DF2": -1.74, "optB88-vdW": -1.84, "spread": "0.28 eV (14%)"}, "vibrations": "calculated", "desorption": {"log10_prefactor_per_second_at_400_C": 19.2, "log10_rate_constant_per_second": {"r²SCAN+rVV10": [0.4, 4.6, 7.3], "rev-vdW-DF2": [3.0, 6.6, 8.9], "optB88-vdW": [2.1, 5.9, 8.3], "spread": [2.6, 2.0, 1.6]}}}, "fastest_reaction_by_r²SCAN+rVV10_at_400_C": {"equation": "BuPO₃H₂ → O₂P(OH)Bu* + H*, by O–H scission", "doubts": ["Some of these results are doubtful; see the notes after them."], "sort": "scission of its O–H bond", "lengths_at_its_top_Å": {"O–H, parting": 1.14}, "bader_charge_of_the_gas's_atoms_at_its_end_e": -1.26, "reaction_energy_eV": {"r²SCAN+rVV10": -3.89, "rev-vdW-DF2": -3.4, "optB88-vdW": -3.48, "spread": "0.49 eV (13%)"}, "vibrations": "calculated", "log10_prefactor_per_second_at_400_C": 12.7, "notes_on_the_results": {"doubts": ["Its reaction energy is that of a lower form of the product, to which no way was calculated."]}}, "other_reactions": [{"equation": "BuPO₃H₂ → C₄H₁₀O₃P* + H*, by C–H scission", "doubts": ["Some of these results are doubtful; see the notes after them."], "r²SCAN+rVV10": {"reaction_energy_eV": -2.58}, "notes_on_the_results": {"doubts": ["Its reaction energy is that of a lower form of the product, to which no way was calculated."]}}]}, "SiO₂": {"cell": "1.45 nm², 101 atoms before the gas, 1×1 k-points and 540 eV", "whole_molecule": {"held_by": "2 hydrogen bonds between its O and the face's H and 2 hydrogen bonds between its H and the face's O", "shortest_distances_Å": {"its O to the face's H": 1.61, "its H to the face's O": 1.77}, "bader_charge_of_the_bound_molecule_e": 0.02, "binding_energy_eV": {"r²SCAN+rVV10": -1.62, "rev-vdW-DF2": -1.52, "optB88-vdW": -1.73, "HSE06-D3(BJ)": -1.7, "ωB97M-V": -1.57, "spread": "0.21 eV (13%)"}, "vibrations": "calculated", "desorption": {"log10_prefactor_per_second_at_400_C": 20.5, "log10_rate_constant_per_second": {"r²SCAN+rVV10": [5.8, 9.1, 11.2], "rev-vdW-DF2": [6.8, 9.9, 11.8], "optB88-vdW": [4.8, 8.3, 10.5], "HSE06-D3(BJ)": [5.0, 8.5, 10.7], "ωB97M-V": [6.3, 9.5, 11.5], "spread": [2.0, 1.6]}}}, "fastest_reaction_by_r²SCAN+rVV10_at_400_C": {"equation": "OH* + BuPO₃H₂ → O₂P(OH)Bu* + H₂O", "sort": "condensation of its O–H with the face's O–H group", "lengths_at_its_top_Å": {"O–H, parting": 1.57, "Si–O, parting": 2.0, "H–O, forming": 1.0, "Si–O, forming": 1.71}, "reaction_energy_with_the_by_product_in_the_gas_eV": {"r²SCAN+rVV10": -0.85, "rev-vdW-DF2": -0.8, "optB88-vdW": -0.96, "HSE06-D3(BJ)": -0.97, "ωB97M-V": -0.88, "spread": "0.17 eV (20%)"}, "the_same_with_the_product_settled_to_a_lower_form_which_the_rates_do_not_use_eV": {"rev-vdW-DF2": -1.01, "optB88-vdW": -1.19, "HSE06-D3(BJ)": -1.18, "ωB97M-V": -1.04}, "desorption_barrier_of_the_by_product_eV": {"r²SCAN+rVV10": 0.46, "rev-vdW-DF2": 0.36, "optB88-vdW": 0.41, "HSE06-D3(BJ)": 0.38, "ωB97M-V": 0.41, "spread": "0.10 eV (22%)"}, "vibrations": "calculated", "log10_prefactor_per_second_at_400_C": 12.1}, "other_reactions": [{"equation": "BuPO₃H₂ → O₂P(OH)Bu* + H*, by O–H scission, opening one of the face's Si–O bonds", "doubts": ["Some of these results are doubtful; see the notes after them."], "r²SCAN+rVV10": {"reaction_energy_eV": -1.45}, "notes_on_the_results": {"doubts": ["At 400 °C its product mostly falls back.", "Its top has no imaginary vibration among the atoms that were moved, so it's very flat, or needs more of the face to move.", "Its reaction energy is that of a lower form of the product, to which no way was calculated."]}}]}}, "inhibitor_layers": {"W(110)": {"form": "a layer of PC₄H₁₀O₃ from BuPO₃H₂, held by O–W bonds (BuPO₃H₂ → PC₄H₁₀O₃* + ½ H₂)", "doubts": ["Some of these results are doubtful; see the notes after them."], "molecules_in_the_cell": 8, "molecules_per_nm2": 5.4, "height_Å": 8.8, "bonds_to_the_face": {"O–W": {"for_each_molecule": 2.2, "mean_Å": 2.17}}, "share_of_the_face_hidden_from_above": 1.0, "widest_opening_from_above_Å": 0.1, "widest_opening_with_one_missing_Å": 0.1, "energy_of_adding_the_first_eV": {"r²SCAN+rVV10": -2.98, "rev-vdW-DF2": -2.68, "optB88-vdW": -2.82, "spread": "0.30 eV (10%)"}, "loss_by_heat": {"equation": "PC₄H₁₁O₃* → PC₄H₁₀O₂* + HO*", "doubts": ["An acid's layer on a metal may also decompose by C–H scission, which wasn't searched, and so may go far sooner than this.", "Some of these results are doubtful; see the notes after them."], "vibrations": "estimated", "notes_on_the_results": {"doubts": ["By r²SCAN+rVV10 at 400 °C its product mostly falls back, so its rate of crossing is an upper limit on its decomposing by this path.", "Its top has no imaginary vibration among the atoms that were moved, so it's very flat, or needs more of the face to move.", "In PC₄H₁₁O₃* → PC₄H₁₀O₂* + HO* nothing was followed to the gas. Its products lie where the path ended, which may be far above their lowest places. So the molecule may decompose nearly as fast as it crosses that top."]}}, "loss_by_H₂": {"equation": "C₄H₁₀O₃P* + H₂ → BuPO₃H₂ + H*", "doubts": ["Some of these results are doubtful; see the notes after them."], "note": "In r²SCAN+rVV10 its top is crossed far faster than this, and the rate is set by the escape of what leaves.", "reaction_energy_with_the_by_product_adsorbed_eV": {"r²SCAN+rVV10": 0.96, "rev-vdW-DF2": 0.96}, "the_same_with_the_product_settled_to_a_lower_form_which_the_rates_do_not_use_eV": {"rev-vdW-DF2": 2.22, "optB88-vdW": 2.64}, "vibrations": "calculated", "notes_on_the_results": {"doubts": ["The layer is crowded, in that its weakest molecule gains 0.5 eV less than a lone one in r²SCAN+rVV10. Any one molecule's loss can relieve that, so a fast loss may only thin the layer."]}}, "notes_on_the_results": {"doubts": ["The program warned of the cell with 8 molecules (density in vacuum).", "The program warned of the cell with 9 molecules (density in vacuum)."]}}, "SiO₂": {"form": "a layer of PC₄H₁₀O₃ from BuPO₃H₂, held by O–Si bonds, in place of some of the face's OH (BuPO₃H₂ + OH* → PC₄H₁₀O₃* + H₂O)", "molecules_in_the_cell": 5, "molecules_per_nm2": 3.4, "height_Å": 6.0, "bonds_to_the_face": {"O–Si": {"for_each_molecule": 1.0, "mean_Å": 1.62}}, "hydrogen_bonds": {"the face's O–H to its O": {"for_each_molecule": 0.2, "mean_Å": 1.59}, "its O–H to the face's O": {"for_each_molecule": 0.2, "mean_Å": 1.89}}, "share_of_the_face_hidden_from_above": 0.88, "widest_opening_from_above_Å": 2.2, "widest_opening_with_one_missing_Å": 2.9, "face's_protons_left_in_the_cell": {"O–H": 1}, "energy_of_adding_the_first_eV": {"r²SCAN+rVV10": -1.03, "rev-vdW-DF2": -1.0, "optB88-vdW": -1.17, "HSE06-D3(BJ)": -1.16, "ωB97M-V": -1.01, "spread": "0.17 eV (17%)"}, "loss_by_heat": {"equation": "C₄H₁₀O₃P* + H* → BuPO₃H₂", "doubts": ["Some of these results are doubtful; see the notes after them."], "note": "In r²SCAN+rVV10 its top is crossed far faster than this, and the rate is set by the escape of what leaves.", "reaction_energy_with_the_by_product_in_the_gas_eV": {"r²SCAN+rVV10": 3.76, "rev-vdW-DF2": 3.46, "optB88-vdW": 3.73, "HSE06-D3(BJ)": 3.72, "ωB97M-V": 3.72, "spread": "0.30 eV (8%)"}, "vibrations": "calculated", "notes_on_the_results": {"doubts": ["The layer is crowded, in that its weakest molecule gains 0.4 eV less than a lone one in r²SCAN+rVV10. Any one molecule's loss can relieve that, so a fast loss may only thin the layer.", "At the end of the path of C₄H₁₀O₃P* + H* → BuPO₃H₂, what should leave has given a proton away, and is still bonded to the face's Si. So that state isn't the equation's products, and no energy is given for those on the surface."]}}, "loss_by_H₂": {"equation": "C₄H₁₀O₃P* + H₂ → BuPO₃H₂ + H*", "doubts": ["Some of these results are doubtful; see the notes after them."], "vibrations": "calculated", "notes_on_the_results": {"doubts": ["The layer is crowded, in that its weakest molecule gains 0.4 eV less than a lone one in r²SCAN+rVV10. Any one molecule's loss can relieve that, so a fast loss may only thin the layer."]}}}}, "precursor_on_a_full_layer": {"W(110)": {"note": "These take the layer as given, though r²SCAN+rVV10 doesn't show it to stay at 250 or 400 or 550 °C.", "cell": "1.48 nm², with 228 atoms in the slab and its layer, 2×2 k-points and a cutoff of 540 eV", "doubts": ["Some of these results are doubtful; see the notes after them."], "whole_molecule": {"held_by": "the charge that it has traded with the surface, with no bond or hydrogen bond, going by distances", "shortest_distances_Å": {"its Cl to an inhibitor's H": 2.72}, "height_of_its_Mo_above_the_undisturbed_layer's_highest_heavy_atom_Å": 2.0, "bader_charge_of_the_bound_molecule_e": -0.74, "binding_energy_eV": {"r²SCAN+rVV10": -2.08, "rev-vdW-DF2": -1.72, "optB88-vdW": -1.96, "spread": "0.36 eV (17%)"}, "vibrations": "estimated", "desorption": {"log10_prefactor_per_second_at_400_C": 16.8, "log10_rate_constant_per_second": {"rev-vdW-DF2": [1.7, 5.1, 7.2], "optB88-vdW": [-0.7, 3.2, 5.7]}}}, "fastest_reaction_by_r²SCAN+rVV10_at_400_C": {"equation": "MoCl₅ → MoCl₄* + Cl*, where the product has changes beyond this equation (1 Cl–H bond formed with the surface's H)", "doubts": ["Some of these results are doubtful; see the notes after them."], "sort": "scission of its Mo–Cl bond", "lengths_at_its_top_Å": {"Mo–Cl, parting": 3.39}, "reaction_energy_eV": {"r²SCAN+rVV10": -1.62, "rev-vdW-DF2": -1.08, "optB88-vdW": -1.37, "spread": "0.54 eV (33%)"}, "vibrations": "from the clean face and estimated", "log10_prefactor_per_second_at_400_C": 11.4, "notes_on_the_results": {"doubts": ["By r²SCAN+rVV10 at 400 °C its product mostly falls back, so its rate rests on the assumed further step, and would be higher if that is quicker.", "Its saddle wasn't followed down to the reactants and the products.", "Its product has a MoCl₄ with no bond to the face or the layer. Whether that would stay wasn't calculated.", "Other bonds changed too, or an inhibitor was pushed up, and the energies include that."]}}, "note_on_the_rates": "They take the molecule to wait as the bound ion, whose coverage isn't known. An empty site's rate, which is an upper limit, has a log10 of -2.5 at 400 °C in r²SCAN+rVV10.", "notes_on_the_results": {"doubts": ["The bound precursor is partly or wholly an ion, with no bond to the face or the layer. Such ions repel, so this binding holds only for about one to a cell, and doesn't show that they would fill the sites. No hybrid checked that transfer of charge, which semilocal functionals tend to overstate."]}}, "SiO₂": {"cell": "1.45 nm², with 181 atoms in the slab and its layer, 1×1 k-points and a cutoff of 540 eV", "doubts": ["Some of these results are doubtful; see the notes after them."], "not_searched": ["The clean face's reaction MoCl₅ → MoCl₄* + Cl* wasn't searched here."], "whole_molecule": {"held_by": "no bond or hydrogen bond, going by distances", "shortest_distances_Å": {"its Mo to an inhibitor's O": 3.42}, "bader_charge_of_the_bound_molecule_e": 0.01, "binding_energy_eV": {"r²SCAN+rVV10": -0.8, "rev-vdW-DF2": -0.63, "optB88-vdW": -0.97, "HSE06-D3(BJ)": -0.9, "spread": "0.34 eV (42%)"}, "vibrations": "estimated", "desorption": {"log10_prefactor_per_second_at_400_C": 16.5, "log10_rate_constant_per_second": {"r²SCAN+rVV10": [11.3, 12.5, 13.2], "rev-vdW-DF2": [12.9, "at once", "at once"], "optB88-vdW": [9.7, 11.2, 12.2], "HSE06-D3(BJ)": [10.3, 11.7, 12.6], "spread": [3.2, null, null]}}}, "fastest_reaction_by_r²SCAN+rVV10_at_400_C": {"equation": "[C₄H₉O₃P]H* + MoCl₅ → [C₄H₉O₃P]MoCl₄* + HCl, where the inhibitor's group is in square brackets", "doubts": ["Some of these results are doubtful; see the notes after them."], "sort": "an attack at the inhibitor's own O–H", "lengths_at_its_top_Å": {"O–H, parting": 1.31, "H–Cl, forming": 1.49, "Mo–O, forming": 2.1}, "reaction_energy_with_the_by_product_in_the_gas_eV": {"r²SCAN+rVV10": 0.03, "rev-vdW-DF2": 0.1, "optB88-vdW": -0.19, "HSE06-D3(BJ)": -0.1, "spread": "0.29 eV"}, "desorption_barrier_of_the_by_product_eV": {"r²SCAN+rVV10": 0.67, "rev-vdW-DF2": 0.6, "optB88-vdW": 0.7, "HSE06-D3(BJ)": 0.67, "spread": "0.10 eV (15%)"}, "vibrations": "calculated and estimated", "log10_prefactor_per_second_at_400_C": 12.2, "notes_on_the_results": {"doubts": ["Its saddle wasn't followed down to the reactants and the products.", "Its product's acid group has another O that could also bond to the Mo. That chelate wasn't searched for, and may be lower."]}}, "notes_on_the_results": {"doubts": ["D3's coefficients for Mo switch near these structures, by a step of about 0.10 eV for each such atom, so HSE06-D3(BJ)'s values are less sure."]}}}, "precursor_on_a_layer_with_one_molecule_missing": {"W(110)": {"note": "These take the layer as given, though r²SCAN+rVV10 doesn't show it to stay at 250 or 400 or 550 °C.", "cell": "1.48 nm², with 210 atoms in the slab and its layer, 2×2 k-points and a cutoff of 540 eV", "doubts": ["Some of these results are doubtful; see the notes after them."], "not_searched": ["The products of scission of its Mo–Cl bond didn't keep their bonds as DFT relaxed them."], "whole_molecule": {"held_by": "the charge that it has traded with the surface, with no bond or hydrogen bond, going by distances", "shortest_distances_Å": {"its Cl to an inhibitor's H": 2.48}, "height_of_its_Mo_above_the_undisturbed_layer's_highest_heavy_atom_Å": 1.0, "bader_charge_of_the_bound_molecule_e": -0.86, "binding_energy_eV": {"r²SCAN+rVV10": -2.66, "rev-vdW-DF2": -2.11, "optB88-vdW": -2.43, "spread": "0.55 eV (21%)"}, "vibrations": "estimated", "desorption": {"log10_prefactor_per_second_at_400_C": 16.8, "log10_rate_constant_per_second": {"r²SCAN+rVV10": [-7.4, -2.0, 1.4], "rev-vdW-DF2": [-2.1, 2.1, 4.8], "optB88-vdW": [-0.3, 2.8]}}}, "note_on_the_rates": "They take the molecule to wait as the bound ion, whose coverage isn't known. An empty site's rate, which is an upper limit, has a log10 of 4.1 at 400 °C in r²SCAN+rVV10.", "notes_on_the_results": {"doubts": ["The bound precursor is partly or wholly an ion, with no bond to the face or the layer. Such ions repel, so this binding holds only for about one to a cell, and doesn't show that they would fill the sites. No hybrid checked that transfer of charge, which semilocal functionals tend to overstate.", "The search met a form of the layer that lies 0.16 eV below the one that it was given, and its energies count from that."]}}, "SiO₂": {"cell": "1.45 nm², with 165 atoms in the slab and its layer, 1×1 k-points and a cutoff of 540 eV", "not_searched": ["The clean face's reaction MoCl₅ → MoCl₄* + Cl* wasn't searched here."], "whole_molecule": {"held_by": "bonding of its Mo to an inhibitor's O and hydrogen bonding of its Cl to the face's H", "shortest_distances_Å": {"its Cl to the face's H": 2.18, "its Mo to an inhibitor's O": 2.05}, "height_of_its_Mo_above_the_undisturbed_layer's_highest_heavy_atom_Å": -3.0, "bader_charge_of_the_bound_molecule_e": -0.15, "binding_energy_eV": {"r²SCAN+rVV10": -1.66, "rev-vdW-DF2": -1.53, "optB88-vdW": -1.87, "HSE06-D3(BJ)": -1.83, "spread": "0.34 eV (20%)"}, "vibrations": "estimated", "desorption": {"log10_prefactor_per_second_at_400_C": 17.6, "log10_rate_constant_per_second": {"r²SCAN+rVV10": [2.2, 5.6, 7.8], "rev-vdW-DF2": [3.4, 6.6, 8.6], "optB88-vdW": [0.1, 4.0, 6.5], "HSE06-D3(BJ)": [0.5, 4.3, 6.7], "spread": [3.3, 2.6, 2.1]}}}, "fastest_reaction_by_r²SCAN+rVV10_at_400_C": {"equation": "[C₄H₉O₃P]H* + MoCl₅ → [C₄H₉O₃P]MoCl₄* + HCl, where the inhibitor's group is in square brackets", "doubts": ["Some of these results are doubtful; see the notes after them."], "sort": "an attack at the inhibitor's own O–H, with the precursor bonding to that group's free O", "reaction_energy_with_the_by_product_in_the_gas_eV": {"r²SCAN+rVV10": 0.0, "rev-vdW-DF2": 0.0, "optB88-vdW": -0.33, "HSE06-D3(BJ)": -0.2, "spread": "0.33 eV"}, "vibrations": "estimated", "notes_on_the_results": {"doubts": ["Its energy rises all the way to its products, with no transition state.", "Its product's acid group has another O that could also bond to the Mo. That chelate wasn't searched for, and may be lower.", "In the learned potential its products didn't keep the equation's bonds while they lay together on the surface, so only their energy apart is given."]}}}}, "comparison": {"about": "These are calculated steps on ideal slabs, and no forecast of whether or where a film grows, even where the methods agree. A rule that we built on such steps called 22 of 50 published cases of selective deposition rightly (44%), where always saying “no selectivity” gets 25. What follows comes from the same states as the rates above. The precursor's uptake is how often an empty site gains it for at least a second. Where the bound molecule stays that long, every collision is assumed to count, less any that a calculated saddle before that state turns back. Otherwise it's the collisions times the chance of its likeliest reaction that leaves its central atom there. It has a range where a product can fall back or carry that atom off, or where the whole molecule, if it ignored its neighbours, would fill most sites but leaves within a second, as the further step that uses that state up takes a second or no time. Where r²SCAN+rVV10 has a by-product leave within that second, its calculated exit is the further step, and gives no range. By our own criterion the inhibitor stays where a lone molecule takes the layer's form within 100 s at 100 Pa, and then can't return to the gas within a second. A form that loses an H to a metal, or an acidic one to a bare metallic nitride's N or a metal's adsorbed O (whose hop to the metal is assumed), stays instead unless it's over 0.2 eV uphill in free energy, with that H adsorbed or gone as H₂ at 0.1 Pa, and always where we lack the H's energy. The layer is then taken to be complete, unless heat removes one of its molecules, or takes one over the top of a scission on a metal (other than a β hydrogen's), within a second, which may only thin it, and the precursor then has no rate. Nor has it where a form that wouldn't last crosses such a top, or loses one of two fragments other than H, sooner than it returns to the gas. Otherwise, where no form stays the surface is taken to be clean, though a few molecules may still break there, and where only another form does, whose layer wasn't calculated, the precursor has no rate. A layer is full by our own cut-off on what a further molecule gains, and a missing molecule's site is as it was before the inhibitor came. Further bonds, cross-links and reactions of a molecule's leftover ligands are left out, and only a few sorts of loss were searched. A form that has given off a by-product is assumed not to return, though on a hydroxylated oxide it might, by taking a neighbouring OH's proton.", "the_inhibitor's_fate": {"W(110)": {"note": "These leave out a possible way of decomposing, which wasn't searched.", "r²SCAN+rVV10": ["thins or decomposes", "thins or decomposes", "thins or decomposes"], "rev-vdW-DF2": ["thins or decomposes", "thins or decomposes", "thins or decomposes"], "optB88-vdW": ["thins or decomposes", "thins or decomposes", "thins or decomposes"]}, "SiO₂": {"r²SCAN+rVV10": ["stays", "stays", "stays"], "rev-vdW-DF2": ["stays", "stays", "stays"], "optB88-vdW": ["stays", "stays", "stays"], "HSE06-D3(BJ)": ["stays", "stays", "stays"], "ωB97M-V": ["stays", "stays", "stays"]}}, "log10_of_the_precursor's_uptake_on_W(110)_over_that_on_SiO₂": {"without the inhibitor": {"r²SCAN+rVV10": [1.0, 2.2], "rev-vdW-DF2": [2.0, 2.8], "optB88-vdW": [0.0, 0.4, 1.0]}}, "at_400_C": {"without the inhibitor": "By r²SCAN+rVV10, on W(110) the precursor binds by 6.8 eV and stays, and is assumed to be taken up at every collision, which is an upper limit, as any barrier on its way in is left out. On SiO₂ the precursor is taken up by reacting (O–H* + MoCl₅ → O–MoCl₄* + HCl), at about 10^2 s⁻¹. On SiO₂ that reaction may have an easier way than the one that is given, so the rate may be too low. Its calculated uptake is at least tenfold faster on W(110) by r²SCAN+rVV10 and rev-vdW-DF2, but within tenfold on the two by optB88-vdW. It's over 1 s⁻¹ on both by all 3 methods."}}, "run_times": {"about": "Measured hours of all the calculations that this pair draws on, most of which other records share. A card is a GPU.", "programs": ["dft", "dft", "PET-MAD-S 1.6.0", "simple-dftd3 1.7"], "r²SCAN+rVV10": {"core_hours": 1851.53}, "rev-vdW-DF2": {"core_hours": 206.82}, "optB88-vdW": {"core_hours": 172.15}, "HSE06-D3(BJ)": {"core_hours": 3.9, "card_hours": 0.3}, "ωB97M-V": {"core_hours": 3.34, "card_hours": 0.28}, "searches, and other runs": {"core_hours": 1094.11, "card_hours": 0.27}}}